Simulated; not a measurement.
{"formula": "Pt2Au", "space_group": "I4/mmm", "property": "orbital make-up of the electronic states", "method": {"name": "r²SCAN, with Löwdin's projections of the states", "program": "our DFT code", "known_error": "In our tests on 61 crystals, our DFT code and VASP agreed within 0.05 eV on a centre and 1 point on a share nine times in ten, but another choice of orbitals often changes a share by 10 to 60% of itself, and typically moves a centre by 0.1 eV, or by 0.3 for an early metal's d and 0.7 for a metal's p."}, "notes": ["Our DFT code projects the states on free atoms' orbitals, made orthogonal by Löwdin's method, and our own script averages over energy, so counts and shares are approximate.", "A shell's centre is the mean energy of the middle 80% of its filled states, over all its element's atoms, and its marks are the means around their 10% and 90% points. Its count includes its share of the bonds, so a formally empty shell has one too.", "Energies are from the Fermi level, and states are counted down to −12 eV. A shell may have gaps between its marks, so its centre is a mean and needn't be a level. Weight in a distant band can pull a mark far out, and the centre too.", "Densities of states are of both spins, and are converged to about 5%, except beside narrow peaks and in dips. Those at the Fermi level are averaged over about 0.1 eV, so beside a steep edge they take in its tail.", "The rest of the states lies in shells that aren't named, such as most elements' outer s, or in no orbital, as between the atoms. Most metals' empty p shells aren't projected on, so their neighbours' counts and shares take in part of that weight.", "These states are calculated without spin–orbit coupling, which would split Au 5d and Pt 5d."], "caution": "The crystal's structure or ground state is in some doubt; see the notes after the results.", "values": {"filled_shells": {"Pt 5d": {"electrons_per_atom": 9.0, "centre_eV": -2.96, "lower_mark_eV": -5.8, "upper_mark_eV": -0.5}, "Au 5d": {"electrons_per_atom": 9.7, "centre_eV": -4.23, "lower_mark_eV": -6.3, "upper_mark_eV": -1.5}}, "states_at_the_fermi_level_per_eV_per_atom": 1.19, "mean_states_per_eV_per_atom_in_ranges_from_the_fermi_level": {"−1.5 to 0 eV": 1.33, "−0.3 to 0 eV": 1.48, "0 to 0.3 eV": 0.77, "0 to 1.5 eV": 0.41}, "shares_at_the_fermi_level_percent": {"Pt 5d": 85, "Au 5d": 9, "the rest": 6}, "states_at_the_fermi_level_per_eV_per_atom_of_its_element": {"Pt 5d": 1.52, "Au 5d": 0.34}}, "structure": {"cell": {"a": 2.81, "c": 12.15}, "sites": [["Pt", "4e", 0, 0, 0.3297], ["Au", "2a", 0, 0, 0]], "relaxed_in": "r²SCAN", "starting_structure": "a calculated one from the Alexandria database"}, "ground_state": {"method": "r²SCAN", "program": "our DFT code", "energy_above_hull_meV_per_atom": 51, "magnetic_order": "none"}, "notes_on_the_results": {"notes": ["Within 1.5 eV of the Fermi level the density of states, per eV and atom and averaged over about 0.1 eV, is highest (1.56) at −0.40 eV. Within 1.5 eV of the Fermi level it is lowest (0.26) at the upper end of that range.", "The remaining notes are on the crystal's structure and ground state.", "Another structure of this formula, one from Alexandria in space group P-3m1, lies 13 meV per atom below the crystal."]}, "run_times": {"this_property": ["Our DFT code, r²SCAN single point with density of states (3 atoms, 13×13×13 k-mesh, 24×24×24 k-mesh for the density of states): 62 s on 4 vCPUs (Intel Xeon)."]}}